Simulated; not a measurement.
{"formula": "Cs4HgAs2", "space_group": "R-3m", "property": "effective masses", "method": {"name": "r²SCAN+rVV10 without spin–orbit coupling or phonons, as the bare bands' conductivity masses, averaged over each edge's carriers at 300 K", "program": "The DFT code and BoltzTraP2 26.3.1", "known_error": "In our tests against HSE06 with spin–orbit coupling, r²SCAN's mean masses were 8% off for the electrons of 12 semiconductors and 13% off for the holes of nine, which were mostly too light."}, "notes": ["A carrier's mass is the harmonic mean over directions.", "The distance to the next band is the least at one k-point, among the states within 0.1 eV of the edge.", "Coordinates of k are in the reciprocal axes of the conventional cell.", "The remaining notes are on the crystal's structure and ground state.", "Without spin–orbit coupling, a narrow gap in r²SCAN+rVV10 of a compound of Sb, Te, Hg or Tl can be too wide as well as too narrow."], "structure": {"cell": {"a": 6.223, "c": 29.002}, "sites": [["Cs", "6c", 0, 0, 0.2076], ["Cs", "6c", 0, 0, 0.3796], ["Hg", "3a", 0, 0, 0], ["As", "6c", 0, 0, 0.0857]], "relaxed_in": "r²SCAN+rVV10", "starting_structure": "a calculated one, made by putting other elements into a structure from the Materials Project or the Crystallography Open Database and relaxing it with the learned potential PET-OMat"}, "values": {"electron_mass_mₑ": 0.31, "electron_masses_by_direction_mₑ": {"in the ab plane": 0.32, "along c": 0.29}, "electron_density_of_states_mass_mₑ": 0.31, "effective_density_of_conduction_states_at_300_K_per_cm3": 4.3e+18, "conduction_bottom_at": "Γ", "distance_to_the_next_conduction_band_eV": 0.95, "hole_mass_mₑ": 1.4, "hole_masses_by_direction_mₑ": {"in the ab plane": 1.5, "along c": 1.2}, "hole_density_of_states_mass_mₑ": 2.7, "effective_density_of_valence_states_at_300_K_per_cm3": 1.1e+20, "valence_top_at": "zone-boundary point k = (0.5, 0, 0.5)", "distance_to_the_next_valence_band_eV": 0.24}, "ground_state": {"method": "r²SCAN+rVV10", "program": "dft", "energy_above_hull_meV_per_atom": 0, "magnetic_order": "none"}, "run_times": {"this_property": ["r²SCAN+rVV10 single point with band energies, 2 runs (7 atoms, 108 k-points): 21 s (bands at 22 k-points) and 32 s (bands at 28 k-points) on 4 vCPUs (Intel Xeon).", "r²SCAN+rVV10 single point with band energies, 4 runs (7 atoms, 108 k-points): from 9 s (bands at 122 k-points) to 15 s (bands at 320 k-points) on 16 vCPUs (Intel Xeon), summing to 48 s.", "BoltzTraP2, band interpolation and Boltzmann transport (7 atoms, 3 bands, 309 irreducible k-points): 9 s on 4 vCPUs (AMD EPYC).", "Together these used 17 vCPU-minutes."]}}